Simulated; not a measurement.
{"formula": "Sc5Zr2", "space_group": "C2/c", "property": "electric field gradients and quadrupole couplings", "method": {"name": "r²SCAN", "program": "dft", "known_error": "In our tests on 74 crystals, none a known magnet or with a U, 83 quadrupole couplings lay typically 10% from the measured ones, but small ones can be far off, and in four salts with nearly degenerate d orbitals Fe's Mössbauer splittings were mostly 1.6 to 3 times too large."}, "notes": ["The gradients are for atoms at rest. Vzz is the tensor's principal value of largest size. A coupling is the size of eQVzz/h, for the isotope's tabulated quadrupole moment Q (Stone, IAEA, INDC(NDS)-0833, 2021). A site's number counts its element's sites in the structure's order.", "The gradients are those of the magnetic state, whose order, uneven filling of the orbitals or slight distortion can give a site a gradient or an asymmetry that the structure's symmetry forbids. Where it makes a site's atoms differ, the largest is given. An NQR line leaves out the hyperfine field of that order, which would split it."], "caution": "Some of these results are doubtful; see the notes after them.", "values": {"sites": {"Sc1": {"Vzz_1e21_V_per_m2": 2.14, "asymmetry": 0.78, "Vzz_axis": "at 40° to its shortest bond (to Sc)", "isotope": "45Sc", "quadrupole_coupling_size_MHz": 11.4, "highest_NQR_line_MHz": 2.28}, "Sc2": {"Vzz_1e21_V_per_m2": 1.5, "asymmetry": 0.94, "Vzz_axis": "at 34° to its shortest bond (to Zr)", "isotope": "45Sc", "quadrupole_coupling_size_MHz": 8.0, "highest_NQR_line_MHz": 1.55}, "Sc3": {"Vzz_1e21_V_per_m2": -1.28, "asymmetry": 0.93, "Vzz_axis": "at 61° to its shortest bond (to Sc)", "isotope": "45Sc", "quadrupole_coupling_size_MHz": 6.79, "highest_NQR_line_MHz": 1.32}, "Zr": {"Vzz_1e21_V_per_m2": 4.91, "asymmetry": 0.33, "isotope": "91Zr", "quadrupole_coupling_size_MHz": 20.9, "highest_NQR_line_MHz": 6.13}}}, "structure": {"cell": {"a": 14.315, "b": 5.717, "c": 8.357, "beta": 95.42}, "sites": [["Sc", "4e", 0, 0.1616, 0.25], ["Sc", "8f", 0.1397, 0.1662, 0.9609], ["Sc", "8f", 0.2164, 0.3313, 0.3256], ["Zr", "8f", 0.0681, 0.3352, 0.605]], "relaxed_in": "r²SCAN", "starting_structure": "a guess, made by putting other elements into another crystal's structure, and relaxing or resizing it with learned potentials"}, "ground_state": {"method": "r²SCAN", "program": "dft", "energy_above_hull_meV_per_atom": 15, "magnetic_order": "antiferromagnetic", "kind_of_order_is_decided_in_this_method": false}, "notes_on_the_results": {"notes": ["At Zr, a coarser mesh of k-points may change the gradient by up to a quarter, or by 0.04 × 10²¹ V/m² where it is small.", "Where the asymmetry is near 1, Vzz's sign and axis say little.", "The remaining notes are on the crystal's structure and ground state.", "The magnetic order is undecided, since the lowest states are too close to rank with confidence. DFT often gives a metal weak moments that the real one lacks, so this one's may not be real."]}, "run_times": {"this_property": ["r²SCAN single point with electric field gradients, 2 runs (28 atoms, spin-polarised): 2.2 min (80 k-points) and 4.8 min (150 k-points) on 16 vCPUs (AMD EPYC)."]}}